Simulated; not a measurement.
{"formula": "PdSbO4", "space_group": "Cmmm", "property": "electric field gradients and quadrupole couplings", "method": {"name": "r²SCAN", "program": "dft", "known_error": "In our tests on 74 crystals, none a known magnet or with a U, 83 quadrupole couplings lay typically 10% from the measured ones, but small ones can be far off, and in four salts with nearly degenerate d orbitals Fe's Mössbauer splittings were mostly 1.6 to 3 times too large."}, "notes": ["The gradients are for atoms at rest. Vzz is the tensor's principal value of largest size. A coupling is the size of eQVzz/h, for the isotope's tabulated quadrupole moment Q (Stone, IAEA, INDC(NDS)-0833, 2021). A site's number counts its element's sites in the structure's order.", "Spin–orbit coupling is left out, which can move the gradients at and beside Sb. In our tests it moved some heavy elements' by next to nothing, and Bi's in Bi₂Se₃ by over half.", "The gradients are those of the magnetic state, whose order, uneven filling of the orbitals or slight distortion can give a site a gradient or an asymmetry that the structure's symmetry forbids. Where it makes a site's atoms differ, the largest is given. An NQR line leaves out the hyperfine field of that order, which would split it.", "The remaining notes are on the crystal's structure and ground state.", "Without a U, r²SCAN can turn an insulating oxide or halide with moments into a metal.", "r²SCAN can give a metal moments that are too large, or that the real one lacks, and can choose the wrong order."], "caution": "Some of these results are doubtful; see the notes after them.", "structure": {"cell": {"a": 6.501, "b": 6.677, "c": 3.205}, "sites": [["Pd", "2a", 0, 0, 0], ["Sb", "2c", 0.5, 0, 0.5], ["O", "4h", 0.1977, 0, 0.5], ["O", "4i", 0, 0.3104, 0]], "relaxed_in": "r²SCAN", "starting_structure": "a calculated one from the Open Quantum Materials Database"}, "values": {"sites": {"Pd": {"Vzz_1e21_V_per_m2": null}, "Sb": {"Vzz_1e21_V_per_m2": 12.8, "asymmetry": 0.85, "Vzz_axis": "along b", "isotope": "121Sb", "quadrupole_coupling_size_MHz": 168, "highest_NQR_line_MHz": 45.7}, "O1": {"Vzz_1e21_V_per_m2": -15.5, "asymmetry": 0.24, "isotope": "17O", "quadrupole_coupling_size_MHz": 9.62, "highest_NQR_line_MHz": 2.85}, "O2": {"Vzz_1e21_V_per_m2": -14.5, "asymmetry": 0.03, "isotope": "17O", "quadrupole_coupling_size_MHz": 8.96, "highest_NQR_line_MHz": 2.69}}}, "ground_state": {"method": "r²SCAN", "program": "dft", "energy_above_hull_meV_per_atom": 34, "magnetic_order": "antiferromagnetic"}, "notes_on_the_results": {"notes": ["In 10²¹ V/m², Vzz comes out as −1.16 (asymmetry 0.08) at Pd. That isn't given as a value, since it's what is left of large parts that cancel, on which our codes have disagreed.", "By Löwdin's projections, Sb's p orbital along the axis of Vzz holds 0.57 electrons, and the two across it 0.59 each on average. These counts move charge from anions to cations, so they compare only between sites with like neighbours, and to about 0.03 electron. In our tests an imbalance of under 0.2 electron followed the gradient poorly.", "At O1 and O2, a coarser mesh of k-points may change the gradient by up to a quarter, or by 0.04 × 10²¹ V/m² where it is small.", "Where the asymmetry is near 1, Vzz's sign and axis say little.", "The remaining notes are on the crystal's structure and ground state.", "The crystal lies 34 meV per atom above another structure of this formula, one from OQMD in space group I4_1md."]}, "run_times": {"this_property": ["r²SCAN single point with electric field gradients, 2 runs (12 atoms, spin-polarised): 14 s (648 k-points) and 18 s (1,372 k-points) on 16 vCPUs (AMD EPYC).", "r²SCAN single point (12 atoms, 648 k-points, spin-polarised): 12 s on 16 vCPUs (AMD EPYC).", "Together these used 12 vCPU-minutes."]}}